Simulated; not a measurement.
{"formula": "Sr8GaSn2", "space_group": "C2/m", "property": "electric field gradients and quadrupole couplings", "method": {"name": "r²SCAN", "program": "dft", "known_error": "In our tests on 74 crystals, none a known magnet or with a U, 83 quadrupole couplings lay typically 10% from the measured ones, but small ones can be far off, and in four salts with nearly degenerate d orbitals Fe's Mössbauer splittings were mostly 1.6 to 3 times too large."}, "notes": ["The gradients are for atoms at rest. Vzz is the tensor's principal value of largest size. A coupling is the size of eQVzz/h, for the isotope's tabulated quadrupole moment Q (Stone, IAEA, INDC(NDS)-0833, 2021). A site's number counts its element's sites in the structure's order.", "Spin–orbit coupling is left out, which can move the gradients at and beside Sn. In our tests it moved some heavy elements' by next to nothing, and Bi's in Bi₂Se₃ by over half.", "The gradients are those of the magnetic state, whose order, uneven filling of the orbitals or slight distortion can give a site a gradient or an asymmetry that the structure's symmetry forbids. Where it makes a site's atoms differ, the largest is given. An NQR line leaves out the hyperfine field of that order, which would split it."], "caution": "Some of these results are doubtful; see the notes after them.", "structure": {"cell": {"a": 20.923, "b": 5.62, "c": 7.717, "beta": 104.46}, "sites": [["Sr", "4i", 0.0913, 0, 0.4389], ["Sr", "4i", 0.158, 0, 0.9638], ["Sr", "4i", 0.2884, 0, 0.6914], ["Sr", "4i", 0.4689, 0, 0.2025], ["Ga", "2a", 0, 0, 0], ["Sn", "4i", 0.3113, 0, 0.2759]], "relaxed_in": "r²SCAN", "starting_structure": "a calculated one from the Alexandria database"}, "values": {"sites": {"Sr1": {"Vzz_1e21_V_per_m2": -3.22, "asymmetry": 0.25, "isotope": "87Sr", "quadrupole_coupling_size_MHz": 23.7, "highest_NQR_line_MHz": 3.93}, "Sr2": {"Vzz_1e21_V_per_m2": -2.85, "asymmetry": 0.07, "isotope": "87Sr", "quadrupole_coupling_size_MHz": 21.0, "highest_NQR_line_MHz": 3.5}, "Sr3": {"Vzz_1e21_V_per_m2": 2.39, "asymmetry": 0.02, "isotope": "87Sr", "quadrupole_coupling_size_MHz": 17.7, "highest_NQR_line_MHz": 2.94}, "Sr4": {"Vzz_1e21_V_per_m2": 3.92, "asymmetry": 0.4, "isotope": "87Sr", "quadrupole_coupling_size_MHz": 28.9, "highest_NQR_line_MHz": 4.76}, "Ga": {"Vzz_1e21_V_per_m2": 4.07, "asymmetry": 0.63, "Vzz_axis": "at 78° to its shortest bond (to Sr)", "isotope": "69Ga", "quadrupole_coupling_size_MHz": 16.8, "highest_NQR_line_MHz": 8.94}, "Sn": {"Vzz_1e21_V_per_m2": 3.99, "asymmetry": 0.9}}}, "ground_state": {"method": "r²SCAN", "program": "dft", "energy_above_hull_meV_per_atom": 56, "magnetic_order": "antiferromagnetic", "kind_of_order_is_decided_in_this_method": false}, "notes_on_the_results": {"notes": ["By Löwdin's projections, Ga's p orbital along the axis of Vzz holds 0.82 electrons, and the two across it 0.90 each on average. These counts move charge from anions to cations, so they compare only between sites with like neighbours, and to about 0.03 electron. In our tests an imbalance of under 0.2 electron followed the gradient poorly.", "At Sr1, Sr2, Sr3, Sr4 and Sn, a coarser mesh of k-points may change the gradient by up to a quarter, or by 0.04 × 10²¹ V/m² where it is small.", "Where the asymmetry is near 1, Vzz's sign and axis say little.", "The remaining notes are on the crystal's structure and ground state.", "The magnetic order is undecided, since the lowest states are too close to rank with confidence. DFT often gives a metal weak moments that the real one lacks, so this one's may not be real."]}, "run_times": {"this_property": ["r²SCAN single point with electric field gradients, with its SCF unconverged, 3 runs (22 atoms, spin-polarised): from 9.0 min (120 k-points) to 17 min (224 k-points) on 16 vCPUs (AMD EPYC), summing to 41 min.", "r²SCAN single point with electric field gradients, 3 runs (22 atoms, spin-polarised): from 15 min (120 k-points) to 51 min (224 k-points) on 32 vCPUs, summing to 89 min.", "r²SCAN single point, with its SCF unconverged (22 atoms, 120 k-points, spin-polarised): 8.9 min on 16 vCPUs (AMD EPYC).", "r²SCAN single point (22 atoms, 120 k-points, spin-polarised): 8.5 min on 32 vCPUs (AMD EPYC).", "Together these used 65 vCPU-hours."]}}